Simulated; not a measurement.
{"formula": "K8Na3Tl13", "space_group": "R-3m", "property": "surface energy and work function", "of": {"face": "(1 0 -1 1)", "terminations": ["Na, with 2 K at 0.42 Å beneath it as cut", "2 K, with Tl at 0.82 Å beneath it as cut"]}, "method": {"name": "r²SCAN on a slab", "program": "dft", "known_error": "In our r²SCAN tests, work functions were 0.2 eV too low on average and up to 0.7 (37 faces of 16 crystals), and five elements' mean surface energies within 21% of measurement; compounds' are untested."}, "notes": ["The surface stress is rough: in our test on one face of a metal, it went from 0.8 to 1.9 N/m with the mesh and the thickness.", "The slab's two sides differ, so its energy and stress are their means, and any pair of numbers is in the order of the terminations.", "The slab is bare and stoichiometric. A learned potential (PET-OMat) chose its cut and starting positions, from which r²SCAN relaxed it, with its middle held. A reconstruction may have been missed, and no other thickness was tried.", "The values leave out spin–orbit coupling."], "caution": "Some of these results are doubtful; see the notes after them.", "structure": {"cell": {"a": 11.127, "c": 23.388}, "sites": [["K", "6c", 0, 0, 0.2398], ["K", "18h", 0.1334, 0.8666, 0.4143], ["Na", "9d", 0.5, 0, 0.5], ["Tl", "3a", 0, 0, 0], ["Tl", "18h", 0.1085, 0.8915, 0.1057], ["Tl", "18h", 0.165, 0.835, 0.6905]], "relaxed_in": "r²SCAN", "starting_structure": "a calculated one from the Materials Cloud three-dimensional crystals database, as copied in the data set Massive Atomic Diversity", "slab": {"atoms": 48, "thickness_A": 17.8, "surface_cell": {"a": 10.1, "b": 10.1, "gamma": 113.2}}}, "values": {"mean_surface_energy_J_per_m2": 0.29, "work_function_eV": [2.07, 1.99], "mean_tensile_surface_stress_averaged_over_directions_N_per_m": 0.1, "outer_atoms_move_out_from_slab_middle_A": [{"Na": 0.1}, {"K": -0.3}]}, "ground_state": {"method": "r²SCAN", "program": "dft", "energy_above_hull_meV_per_atom": 0, "magnetic_order": "none"}, "notes_on_the_results": {"notes": ["The atoms of so soft a crystal can stay where the learned potential left them, with forces under the limit, so the outer atoms' moves are unsure.", "The cut breaks 14.9 K–Tl (3.57 to 3.82 Å), 6.4 K–K (4.00 to 4.45 Å), 3.2 K–Na (3.64 to 4.10 Å) and 3.2 Na–Tl (3.16 to 3.34 Å) bonds per nm², besides 2.1 K–K (4.76 Å) contacts, for the two new faces together.", "Another cut of this face gives 0.29 J/m²."]}, "run_times": {"this_property": ["The learned potential PET-OMat, first guess at the structure, which DFT may not use (24 atoms): 8 s on 4 vCPUs (AMD EPYC).", "The learned potential PET-OMat, screening and relaxations of candidate slabs, 3 runs (at most 112 atoms): from 1.7 min (1 face) to 5.5 min (13 faces) on 16 vCPUs (AMD EPYC), summing to 9.4 min.", "r²SCAN relaxation in a fixed cell, 6 runs (cell with vacuum): from 80 s (48 atoms, 16 k-points, 6 steps) to 7.6 min (96 atoms, 8 k-points, 11 steps) on 16 vCPUs (AMD EPYC), summing to 19 min.", "r²SCAN single point, 11 runs: from 50 s (24 atoms, 225 k-points) to 4.9 min (96 atoms, 18 k-points, cell with vacuum) on 16 vCPUs (AMD EPYC), summing to 22 min.", "Together these used 14 vCPU-hours.", "These runs were for 6 cuts of its faces together."]}}